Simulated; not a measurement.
{"formula": "NaTlCeCl6", "space_group": "P-31c", "property": "band gap", "method": {"name": "HSE06, without phonons or spin–orbit coupling, but for the values that name the coupling", "program": "dft", "known_error": "In our three tests on gaps that end in an empty f level, HSE06 without spin–orbit coupling lay 0 to 1.1 eV above the measured optical gap."}, "notes": ["The change that spin–orbit coupling makes to the gap is from HSE06 made self-consistent with it.", "In our tests on five halides of Tl or Pb, HSE06's gap with the coupling was 0.4 to 1.0 eV narrower than the measured one."], "values": {"band_gap_eV": 2.06, "gap_type": "direct", "valence_top_at": "Γ", "conduction_bottom_at": "Γ", "least_direct_gap_eV": 2.06, "band_gap_with_spin_orbit_eV": 1.91, "gap_type_with_spin_orbit": "indirect, but nearly direct", "least_direct_gap_with_spin_orbit_eV": 1.93}, "structure": {"cell": {"a": 7.074, "c": 12.886}, "sites": [["Na", "2c", "1/3", "2/3", 0.25], ["Tl", "2b", 0, 0, 0], ["Ce", "2d", "2/3", "1/3", 0.25], ["Cl", "12i", 0.015, 0.3772, 0.6329]], "relaxed_in": "r²SCAN+rVV10", "starting_structure": "a calculated one from the Alexandria database"}, "ground_state": {"method": "r²SCAN+rVV10", "program": "dft", "energy_above_hull_meV_per_atom": 36, "band_gap_eV": 0.96, "band_gap_with_spin_orbit_eV": 0.87, "magnetic_order": "none"}, "notes_on_the_results": {"notes": ["The conduction bands are as low at M, to within 0.01 eV."]}, "run_times": {"this_property": ["HSE06 single point with band energies (18 atoms, 48 k-points, bands at 3 k-points): 4.9 min on 32 vCPUs (Intel Xeon).", "HSE06 single point (18 atoms, 12 k-points): 66 s on 16 vCPUs (AMD EPYC).", "HSE06+SOC single point (18 atoms, 12 k-points): 5.4 min on 16 vCPUs (AMD EPYC).", "Together these used 4.3 vCPU-hours."]}}